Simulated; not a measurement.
{"material": "amorphous Sn₅₆In₄₄ oxide", "family": "amorphous oxide semiconductors", "design": {"base": "Sn", "second": "In", "second_percent": 44, "third": null, "third_percent": 0, "fourth": null, "fourth_percent": 0}, "nominal_atomic_percent": {"In": 15.83, "O": 64.03, "Sn": 20.14}, "method": "One cell of this glass, which learned potentials quenched from the melt and DFT then relaxed. One cell's values scatter about the glass's. Springs kept the hot anions from pairing. So fast a quench leaves more disorder than a real glass has, and the composition may really crystallise or unmix. VASP then calculated the cells in r²SCAN+rVV10 at one k-point, without spin. A cell counts as relaxed if no force is over 0.15 eV/Å. A learned potential proposes how the ions follow a strain or a field, and directions in which it slides are pinned. That can leave one cell's modulus a fifth too high. The moduli are Voigt's averages, an upper bound. Neighbours are counted within 1.32 times the cation's usual distance to its three nearest anions, and their means are over the cations. The mean bond length averages each kind of bond's median. The formation energy is from the elements' crystals and molecules, whose runs had their own cutoff and k-meshes, with no correction. The electrons' responses are plain r²SCAN's. ε∞ is from our DFT code, by perturbation theory on a 3×3×3 mesh, with the cells as VASP had relaxed them. The ions' part of κ is VASP's, with Born charges from a finite field at one k-point. The spectrum is VASP's, of independent electrons on a 3×3×3 mesh, with the empty bands raised by HSE06's shift. Tauc's line is fitted where α is 30,000 to 200,000 per cm, and no gap is given where it ends well below the cells' lowest transitions. The index is at 633 nm, from our DFT code's ε∞, with that spectrum's dispersion.", "check_against_measurements": {"summary": "Against measurements on dense films and bulk glasses of oxides and oxynitrides, this method's mean error, and its root-mean-square error in a change, were: density 1% low and 5% (45 cases); Young's modulus 18% low and 21% (29 cases); index 1% high and 3% (34 cases); dielectric constant κ 3% low and 37% (76 cases); Tauc gap 13% low and 23% (31 cases, and 1 with no value). Over amorphous materials of all sorts, they were 1% high and 2% for 50 bond lengths, and 1% high and 13% for 53 coordination numbers. No formation energy or thermal conductivity was compared. Those cases had ε∞ from VASP's finite field at one k-point, so the index and κ with our DFT code's ε∞ haven't been compared with measurements.", "properties": {"density": {"bar": "met", "least_change_taken_as_resolved": "12%"}, "Young's modulus": {"bar": "missed, with an error in a change of 21% (23% among films), against a bar of 11% and 64% for predicting no change", "least_change_taken_as_resolved": "26%"}, "refractive index": {"bar": "missed, with an error in a change of 4.1% among films, against a bar of 3.5% and 19% for predicting no change", "least_change_taken_as_resolved": "7%"}, "dielectric constant κ": {"bar": "missed, with an error in a change of 37% (45% among films), against a bar of 15% and 90% for predicting no change", "least_change_taken_as_resolved": "57%"}, "mean bond length": {"bar": "missed, with an error in a change of 2.7% among films, against a bar of 2% and 22% for predicting no change", "least_change_taken_as_resolved": "4%"}, "mean coordination number": {"bar": "missed, with an error in a change of 13% (15% among films), against a bar of 10% and 69% for predicting no change", "least_change_taken_as_resolved": "17%"}}}, "atoms_in_the_cell": {"In": 16, "O": 64, "Sn": 20}, "density_g_per_cm3": 6.712, "youngs_modulus_gpa": 129.72, "mean_coordination": 5.778, "mean_bond_length_angstrom": 2.108, "formation_energy_ev_per_atom": -1.764, "static_dielectric_constant": 15.243, "refractive_index": 2.165, "bulk_modulus_gpa": 126.481, "shear_modulus_gpa": 48.801, "electronic_dielectric_constant": 4.412, "hse06_gap_between_levels_at_gamma_ev": 2.165, "failures": [], "structure_from_the_learned_potential": {"cubic_cell_side_angstrom": 10.908, "positions_angstrom": {"In": [[10.567, 1.042, 9.683], [3.238, 4.708, 2.351], [7.185, 0.939, 8.185], [7.286, 9.199, 2.524], [5.299, 8.962, 8.425], [9.003, 6.087, 0.941], [5.595, 7.403, 0.35], [6.429, 8.682, 5.624], [2.482, 1.318, 1.212], [3.171, 1.499, 8.273], [4.823, 3.575, 10.079], [10.01, 1.138, 1.992], [2.607, 6.708, 10.637], [9.972, 3.329, 7.154], [7.829, 0.913, 4.839], [4.525, 0.462, 3.834]], "O": [[7.352, 4.724, 5.009], [0.311, 8.885, 3.361], [10.605, 3.105, 2.844], [0.86, 2.19, 0.378], [1.73, 8.332, 8.082], [5.577, 0.922, 1.925], [6.781, 7.822, 9.469], [9.145, 7.974, 0.15], [3.199, 10.803, 5.323], [6.763, 9.89, 7.339], [7.122, 7.165, 1.808], [5.267, 1.484, 9.37], [4.986, 5.727, 9.989], [5.33, 7.572, 3.944], [8.638, 10.004, 5.347], [1.559, 5.953, 6.277], [0.93, 10.169, 6.116], [3.91, 8.277, 9.902], [8.013, 4.818, 2.386], [2.056, 4.984, 0.695], [5.363, 2.417, 4.163], [3.645, 10.312, 8.13], [4.563, 8.229, 6.625], [3.482, 0.019, 10.876], [6.601, 3.106, 0.326], [1.483, 0.368, 8.946], [6.354, 10.274, 4.137], [4.519, 5.049, 5.592], [3.299, 9.784, 2.814], [9.755, 8.219, 8.125], [9.27, 10.867, 8.144], [9.038, 10.112, 2.097], [10.874, 0.761, 4.108], [7.836, 5.319, 10.083], [0.843, 10.77, 1.731], [7.83, 7.441, 4.43], [9.708, 5.417, 7.409], [1.207, 5.791, 9.262], [2.876, 3.251, 9.409], [1.011, 3.073, 6.154], [9.067, 1.651, 0.192], [10.282, 10.067, 10.466], [0.129, 2.897, 8.809], [2.264, 8.287, 4.83], [10.47, 6.961, 2.127], [1.446, 8.421, 0.181], [2.162, 6.351, 3.244], [3.925, 6.878, 1.496], [7.148, 10.567, 9.914], [2.369, 3.892, 4.066], [7.129, 6.842, 6.956], [5.952, 4.119, 7.995], [8.374, 2.667, 8.534], [10.405, 7.618, 5.83], [10.06, 4.436, 0.113], [6.623, 1.735, 6.355], [10.024, 5.394, 4.537], [5.342, 4.762, 2.662], [5.801, 9.361, 1.051], [4.017, 2.974, 1.247], [7.914, 2.127, 3.053], [2.483, 1.341, 3.305], [9.193, 2.588, 5.41], [3.758, 2.725, 6.681]], "Sn": [[2.787, 9.226, 6.532], [2.314, 9.632, 9.722], [0.436, 6.976, 4.021], [3.502, 7.857, 3.241], [10.651, 8.965, 1.319], [6.006, 2.864, 2.259], [8.724, 6.298, 5.867], [8.672, 9.207, 9.574], [0.408, 6.768, 7.714], [8.442, 3.4, 10.39], [8.962, 3.781, 3.793], [6.621, 6.054, 3.457], [0.993, 2.461, 4.25], [5.636, 3.452, 6.028], [1.038, 3.931, 10.262], [10.034, 9.654, 6.643], [5.502, 0.186, 0.095], [1.549, 10.352, 3.912], [2.686, 4.364, 6.011], [6.597, 5.888, 8.647]]}}, "structure_relaxed_by_dft": {"cubic_cell_side_angstrom": 10.9, "positions_angstrom": {"In": [[10.553, 1.045, 9.681], [3.235, 4.703, 2.346], [7.171, 0.945, 8.178], [7.302, 9.18, 2.532], [5.292, 8.976, 8.423], [8.988, 6.082, 0.942], [5.591, 7.407, 0.349], [6.419, 8.673, 5.62], [2.48, 1.315, 1.211], [3.163, 1.5, 8.264], [4.811, 3.577, 10.072], [10.001, 1.142, 1.99], [2.62, 6.696, 10.618], [9.965, 3.32, 7.15], [7.83, 0.904, 4.834], [4.529, 0.46, 3.837]], "O": [[7.353, 4.723, 5.01], [0.34, 8.873, 3.348], [10.609, 3.105, 2.845], [0.854, 2.191, 0.383], [1.711, 8.332, 8.078], [5.581, 0.921, 1.924], [6.779, 7.828, 9.457], [9.13, 7.971, 0.155], [3.206, 10.797, 5.33], [6.739, 9.905, 7.315], [7.114, 7.15, 1.801], [5.257, 1.483, 9.37], [4.963, 5.734, 9.972], [5.321, 7.558, 3.95], [8.636, 9.979, 5.327], [1.556, 5.952, 6.283], [0.935, 10.161, 6.116], [3.904, 8.278, 9.895], [8.003, 4.802, 2.384], [2.057, 4.98, 0.693], [5.368, 2.416, 4.157], [3.635, 10.307, 8.122], [4.559, 8.212, 6.632], [3.48, 0.003, 10.874], [6.597, 3.128, 0.326], [1.481, 0.379, 8.956], [6.354, 10.263, 4.131], [4.52, 5.054, 5.59], [3.297, 9.775, 2.814], [9.736, 8.207, 8.114], [9.264, 10.868, 8.123], [9.043, 10.105, 2.095], [10.871, 0.759, 4.121], [7.832, 5.325, 10.056], [0.842, 10.767, 1.721], [7.829, 7.437, 4.415], [9.697, 5.412, 7.403], [1.191, 5.791, 9.265], [2.865, 3.257, 9.392], [1.009, 3.076, 6.153], [9.044, 1.647, 0.194], [10.291, 10.047, 10.441], [0.127, 2.898, 8.805], [2.276, 8.258, 4.842], [10.439, 6.958, 2.14], [1.446, 8.399, 0.188], [2.148, 6.342, 3.23], [3.929, 6.873, 1.498], [7.144, 10.553, 9.904], [2.378, 3.892, 4.068], [7.133, 6.851, 6.95], [5.95, 4.12, 7.986], [8.364, 2.667, 8.524], [10.391, 7.61, 5.817], [10.048, 4.43, 0.12], [6.629, 1.74, 6.345], [10.02, 5.381, 4.533], [5.336, 4.754, 2.664], [5.809, 9.354, 1.063], [4.017, 2.97, 1.241], [7.917, 2.12, 3.043], [2.492, 1.342, 3.308], [9.19, 2.576, 5.405], [3.757, 2.723, 6.676]], "Sn": [[2.788, 9.215, 6.529], [2.295, 9.624, 9.721], [0.429, 6.967, 4.017], [3.495, 7.848, 3.239], [10.647, 8.958, 1.317], [6.005, 2.864, 2.253], [8.715, 6.288, 5.856], [8.664, 9.192, 9.566], [0.399, 6.762, 7.713], [8.431, 3.402, 10.377], [8.961, 3.772, 3.79], [6.613, 6.045, 3.45], [1.003, 2.46, 4.25], [5.63, 3.449, 6.02], [1.034, 3.93, 10.259], [10.028, 9.648, 6.634], [5.498, 0.177, 0.1], [1.552, 10.349, 3.911], [2.687, 4.367, 6.013], [6.578, 5.896, 8.635]]}}, "run_times": ["melt and quench on the learned potential PET-MAD-S 1.6, 6 runs (100 to 103 atoms): 2,362 to 6,273 s each on 16 vCPUs (AMD EPYC, Intel Xeon).", "r²SCAN response to a field in our DFT code, 4 runs (100 to 103 atoms): 27 to 35 s each on one H100."]}